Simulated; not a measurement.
{"formula": "Al2O3", "space_group": "C2/m", "property": "point defect", "of": {"defect": "F on O's site", "site": ["O", "4i", 0.1606, 0, 0.6089]}, "method": {"name": "r²SCAN supercell at one k-point, searched from several starting structures in PBEsol, corrected for its size, and set against HSE06's band edges, with the energies of the states that are stable or nearly so from a larger supercell of 190 atoms", "program": "VASP 6.6.1, with our DFT code for the band edges and the permittivity, and pydefect 0.10.1 for the correction", "known_error": "Twenty donors' levels were 0.15 eV from measured ones on average, but the seven deeper than 0.1 eV were 0.4 off and the worst 1.4; formation energies were 0.5 eV off for Schottky and Frenkel pairs, nearly all in halides, and a like calculation of neutral oxygen vacancies was 0.8 eV off; those tests had no larger supercell."}, "notes": ["Only the nearest neighbours are listed, so longer bonds may be left out. An element's sites are numbered in the order in which the structure lists them. HSE06 often makes so wide a gap too narrow, by a few tenths of an eV or, in the widest, by over 2 eV, so levels may lie further from one edge or both than is given, and one just inside the true gap may be missed. The edges' error also passes into the formation energies of charged states, and of those with a shallow or localised carrier.", "The remaining notes are on the crystal's structure and ground state.", "A real form can lie above another if it is made at high pressure or temperature. DFT can also misrank two forms, as r²SCAN puts rutile above anatase, and hcp Co above bcc.", "The gap in r²SCAN is typically 20 to 30% too narrow, by our tests."], "caution": "Some of these results are doubtful; see the notes after them.", "values": {"host_band_gap_eV": 6.56, "stable_charges": [1, -1], "further_charges_may_be_stable": true, "transition_levels": [{"charges": "+1/-1", "above_valence_band_eV": 6.13, "below_conduction_band_eV": 0.43}], "formation_energy_with_fermi_level_at_valence_band_top_eV": {"+1": -3.55, "-1": 8.71}, "formation_energy_with_fermi_level_in_mid_gap_eV": -0.27, "growth_for_these_energies": {"favours_the_defect": "most", "chemical_potentials_from_elements_at_0_K_eV": {"F": -5.16, "O": -5.48}, "in_equilibrium_with": ["elemental Al", "solid AlF₃ from the Materials Project"]}}, "structure": {"cell": {"a": 11.809, "b": 2.91, "c": 5.62, "beta": 104.05}, "sites": [["Al", "4i", 0.0904, 0, 0.2957], ["Al", "4i", 0.342, 0, 0.1828], ["O", "4i", 0.1606, 0, 0.6089], ["O", "4i", 0.1735, 0, 0.067], ["O", "4i", 0.4952, 0, 0.7573]], "relaxed_in": "r²SCAN", "starting_structure": "a measured one from the Crystallography Open Database"}, "ground_state": {"method": "r²SCAN", "program": "our DFT code", "energy_above_hull_meV_per_atom": 21, "magnetic_order": "none"}, "notes_on_the_results": {"notes": ["Charges from +1 to −1 were calculated, in a supercell of 100 atoms whose images lie 10.2 Å apart. There, at one mean-value k-point, away from Γ, VASP relaxed 36 defect structures with PBEsol, and then, with r²SCAN, the best at each charge that the defect held. A relaxation stops, often at its first step in the second functional, once it is predicted to gain under 4 meV more in the first or 8 meV in the second, and that gain is counted. One that runs out of steps may have up to 50 meV left. The size correction (after Kumagai and Oba) uses a static permittivity of 8.0 to 8.5 by axis. Each of three sites of O had its own search through the charges. The numbers here are for the site O1, on which the defect costs least in PBEsol at a charge of +1.", "Aligned by the mean electrostatic potential, HSE06's valence-band top lies 0.91 eV below r²SCAN's, and its conduction-band bottom 0.09 eV above r²SCAN's, whose gap is 5.56 eV with the supercell's settings. Unless it is said below, a deep level stays put while those edges move, so its depth changes by that edge's shift.", "With r²SCAN, VASP also relaxed the states that are stable or nearly so in a larger supercell, of 190 atoms whose images lie 12.9 Å apart, and corrected them likewise. That changed their energies by 0.00 eV at +1 and +0.02 eV at −1. The results include those changes, while the structures and any other state's energy are the first cell's. Counting from the valence-band top, the first cell alone gave (+1/−1) unsettled at 6.12 eV.", "The level (+1/−1) is where those two charges cross, but the charge 0 may be stable between them, since the search for a trapped electron found only one that has at most a quarter of its orbital on any one atom, and whose depth this method can't give. Such a carrier can still be a small polaron that one atom shares with its neighbours. By r²SCAN or r²SCAN+rVV10, with the self-interaction taken out, most that we examined had over two thirds of their orbital on seven atoms. The charge of −1 may not be stable at all, since the state at a charge of 0 may lie lower.", "At a charge of +1, it has 3 Al at 1.82 to 2.10 Å, where O had 3 Al at 1.75 to 1.87 Å. At a charge of −1, it has 2 Al at 1.87 Å, where O had 3 Al at 1.75 to 1.87 Å (of which 3 Al are now 2.53 to 2.63 Å away), and lies 1.6 Å off the site.", "The levels on the other sites are only for information, and are from r²SCAN's energies in the first supercell, counted from HSE06's valence-band top. On O2 it costs 0.35 eV more in mid-gap, and has (+1/0) not settled. On O3 it costs 0.42 eV more in mid-gap, and has (+1/−1) unsettled at 6.01 eV. So a lower state on another site may have been missed.", "These further numbers aren't settled. At a charge of 0 the search for a trapped electron found one that is bound by 0.94 eV, but only 23% of it lies on its leading atom. The distortion that traps the electron costs 2.39 eV, so that its light would peak at 3.23 eV.", "F₂ and O₂ are taken as no richer than at 1000 K and 1 bar, and all else is at 0 K. With the Fermi level less than 3.55 eV above the valence-band top its energy is below zero, so it would form until it had pushed the Fermi level back.", "The remaining notes are on the crystal's structure and ground state.", "The crystal lies 21 meV per atom above another structure of this formula, a measured one (COD 2300448) in space group R-3c."]}, "run_times": {"this_property": ["Our DFT code, r²SCAN single point (10 atoms, 96 k-points): 4 s on 4 vCPUs (AMD EPYC 9R45).", "Our DFT code, HSE06 single point with band energies (10 atoms, 80 k-points, bands at 3 k-points): 26 s on 16 vCPUs (AMD EPYC).", "Our DFT code, r²SCAN single point with band energies (10 atoms, 200 k-points, bands at 4 k-points): 7 s on 4 vCPUs (AMD EPYC).", "Our DFT code, r²SCAN DFPT Γ-point phonons, permittivity and Born charges with their ground state (10 atoms, 96 k-points, further k-points of its own for the field's response): 26 s on 4 vCPUs (Intel Xeon 6975P-C).", "pydefect, finite-size charge corrections, 50 runs: 2 to 3 s each on 4 vCPUs, summing to 1.8 min.", "Its runs, timed or not, include those on the perfect crystal, and any on an element, but not those behind its hull of competing phases."]}}